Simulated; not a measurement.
{"formula": "Tl3WI2Cl6", "space_group": "P-1", "property": "magnetic ground state among collinear orders", "method": {"name": "r²SCAN+U+rVV10 (U = 3 eV on W)", "program": "dft", "known_error": "On oxides and halides with a U in our tests, it told rightly whether a magnet has a net moment or is an antiferromagnet in 158 of 184, missed measured ordered moments by 0.3 μB on average, and gave an order to 10 of 11 that really have none. Its competing phases and elements may have used any of our builds. Put on one zero, their energies agreed within 0.13 meV per atom in nine of ten, but about one magnetic run in fifty ended in another state."}, "notes": ["The moments are spins alone, and a site's is that within a sphere whose radius is about 0.4 of its atom's shortest bond. That holds only a third to three quarters of a 4d or 5d ion's spin.", "A label such as Cl3 counts that element's sites, in the structure's order.", "The values with spin–orbit coupling rest on a further run, with no atom moved and the spins started along c. All the others leave it out.", "The magnetic orders were compared without spin–orbit coupling, which is strong on W, and can change which is lowest.", "With a U, an order of the d orbitals can distort a crystal far more than it really does."], "caution": "Some of these results are doubtful; see the notes after them.", "values": {"magnetic_order": "ferromagnetic", "kind_of_order_is_decided_in_this_method": false, "net_moment_μB_per_formula_unit": 1.0, "magnetisation_T": 0.031, "site_moments_μB": {"W": 0.74, "I": -0.06, "Cl3": -0.05}, "spin_polarisation_at_fermi_level_percent": null, "whole_band_gap_of_the_insulating_spin_eV": 1.01, "with_spin_orbit": {"sizes_of_spin_moments_μB": {"W": 0.77}, "net_spin_moment_μB_per_formula_unit": 1.0}, "without_it_on_the_same_k_points": {"sizes_of_spin_moments_μB": {"W": 0.74}, "net_spin_moment_μB_per_formula_unit": 1.0}, "list_of_orders": [{"order": "parallel spins", "energy_meV_per_magnetic_atom": 0}, {"order": "spins opposed in none of the W–W pairs at 5.79 Å, all at 7.73 Å and all at 8.90 Å", "energy_meV_per_magnetic_atom": 0.0}, {"order": "spins opposed in none of the W–W pairs at 5.79 Å, all at 7.73 Å and none at 8.90 Å", "energy_meV_per_magnetic_atom": 0.1}, {"order": "spins opposed in none of the W–W pairs at 5.79 Å, none at 7.73 Å and all at 8.90 Å", "energy_meV_per_magnetic_atom": 0.4}, {"order": "spins opposed in all of the W–W pairs at 5.79 Å, all at 7.73 Å and all at 8.90 Å", "energy_meV_per_magnetic_atom": 2.5}]}, "structure": {"cell": {"a": 5.785, "b": 7.733, "c": 8.902, "alpha": 74.11, "beta": 82.79, "gamma": 84.21}, "sites": [["Tl", "1a", 0, 0, 0], ["Tl", "1c", 0, 0.5, 0], ["Tl", "1f", 0.5, 0, 0.5], ["W", "1g", 0, 0.5, 0.5], ["I", "2i", 0.4751, 0.2065, 0.1028], ["Cl", "2i", 0.0901, 0.7252, 0.6171], ["Cl", "2i", 0.1856, 0.2687, 0.6916], ["Cl", "2i", 0.3386, 0.5304, 0.3374]], "relaxed_in": "r²SCAN+U+rVV10 (U = 3 eV on W)", "starting_structure": "a calculated one from the Alexandria database"}, "ground_state": {"method": "r²SCAN+U+rVV10", "program": "dft", "energy_above_hull_meV_per_atom": 122}, "notes_on_the_results": {"notes": ["By their coarse meshes of k-points, the list's energies can be several meV off.", "The crystal's relaxation moved far from the starting structure.", "The crystal's relaxation began in space group C2/m with 12 atoms in the primitive cell, and didn't keep that symmetry.", "The magnetic order is undecided, since the lowest states are too close to rank with confidence. One of them has opposed spins and no net moment, and the values are for another.", "This is the lowest state found from 13 collinear starts. The list's distances and energies, per W, are from rougher runs with fewer k-points, on the structure relaxed from parallel spins. With the full k-points, and relaxed only where that promised a gain, the best other state lies within 0.1 meV per W of it. The list leaves out further states, from +2.6 up.", "The electrons with a U may settle in several states, and this is the lowest that a search found in this cell. The orbitals with a U have less symmetry than the starting structure, and the atoms were free to follow.", "It is a half-metal, with its gap in the minority spin. An edge of that gap is close to the Fermi level, so the crystal may only be near one.", "The crystal comes out as a metal with its U, which suits insulators: a U favours moments, and an order of charges or orbitals that would open a gap can be missed.", "No value is given for the spin polarisation at the Fermi level, since the states vary too steeply with energy there for an average to describe them."]}}